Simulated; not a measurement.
{"formula": "Mg2InPN4", "space_group": "Pmn2_1", "property": "point defect", "of": {"defect": "N on In's site"}, "method": {"name": "r²SCAN supercell at one k-point, searched from several starting structures in PBEsol, corrected for its size, and set against HSE06's band edges", "program": "VASP 6.6.1, with our DFT code for the band edges and the permittivity, and pydefect 0.10.1 for the correction"}, "notes": ["Charges from +2 to −2 were calculated, in a supercell of 64 atoms whose images lie 10.0 Å apart. There, at one mean-value k-point, away from Γ, VASP relaxed 21 defect structures with PBEsol, and then, with r²SCAN, the best at each charge that the defect held. A relaxation stops, often at its first step in the second functional, once it is predicted to gain under 4 meV more in the first or 8 meV in the second, and that gain is counted. One that runs out of steps may have up to 50 meV left. The size correction (after Kumagai and Oba) uses a static permittivity of 7.8 to 9.9 by axis.", "The remaining notes are on the crystal's structure and ground state.", "The gap in r²SCAN is typically 20 to 30% too narrow, by our tests."], "caution": "Some of these results are doubtful; see the notes after them.", "structure": {"cell": {"a": 6.433, "b": 5.662, "c": 5.23}, "sites": [["Mg", "4b", 0.2472, 0.169, 0], ["In", "2a", 0, 0.3522, 0.4981], ["P", "2a", 0, 0.676, 0.9925], ["N", "2a", 0, 0.3938, 0.0828], ["N", "2a", 0, 0.6898, 0.6775], ["N", "4b", 0.2078, 0.8188, 0.1046]], "relaxed_in": "r²SCAN", "starting_structure": "a calculated one from the Alexandria database"}, "values": {"host_band_gap_eV": 3.22, "stable_charges": null, "transition_levels": [{"charges": "+2/0", "above_valence_band_eV": 0.41, "below_conduction_band_eV": 2.8}, {"charges": "0/-1", "above_valence_band_eV": 2.18, "below_conduction_band_eV": 1.03}, {"charges": "-1/-2", "above_valence_band_eV": 3.06, "below_conduction_band_eV": 0.16}], "formation_energy_with_fermi_level_at_valence_band_top_eV": {"+2": 4.89, "+1": 5.87, "0": 5.71, "-1": 7.9, "-2": 10.96}, "formation_energy_with_fermi_level_in_mid_gap_eV": 5.71, "growth_for_these_energies": {"chemical_potentials_from_elements_at_0_K_eV": {"N": -0.2, "In": 0.0}, "in_equilibrium_with": ["the phases into which the crystal would decompose, in its place", "elemental In", "solid InN from the Materials Project"]}, "unpaired_electrons": {"+2": 0, "0": 0, "-1": 1, "-2": null}, "capture_of_a_carrier": {"charge_before": -1, "captures": "hole", "zero_phonon_line_eV": 2.18, "relaxation_energy_eV": 1.15, "mean_phonon_energy_meV": 62, "huang_rhys_factor": 18.6, "classical_barrier_to_nonradiative_capture_eV": 0.23, "emission_peak_if_radiative_eV": 1.03, "emission_width_at_300_K_eV": 0.69}}, "ground_state": {"method": "r²SCAN", "program": "our DFT code", "energy_above_hull_meV_per_atom": 8, "magnetic_order": "none"}, "notes_on_the_results": {"notes": ["Aligned by the mean electrostatic potential, HSE06's valence-band top lies 0.65 eV below r²SCAN's, and its conduction-band bottom 0.19 eV above r²SCAN's, whose gap is 2.38 eV with the supercell's settings. Unless it is said below, a deep level stays put while those edges move, so its depth changes by that edge's shift.", "The level (+2/0) takes more than one electron at once (negative U), and there the charge +1 lies 0.57 eV higher.", "At a charge of +2, it has 3 N at 1.35 to 1.41 Å, where In had 4 N at 2.13 to 2.19 Å (of which 1 N is now 3.20 Å away), and lies 0.7 Å off the site, and 3 N atoms have moved 0.6 to 0.7 Å towards the defect's site. At a charge of 0, it has 1 N at 1.15 Å, where In had 4 N at 2.13 to 2.19 Å (of which 3 N are now 2.55 Å away), and lies 0.3 Å off the site, and one N atom has moved 0.8 Å towards the defect's site. At a charge of −1, with one unpaired electron and 73% of the atoms' spin on one N, it has 1 N at 1.26 Å, where In had 4 N at 2.13 to 2.19 Å (of which 3 N are now 2.55 to 3.00 Å away), and lies 0.7 Å off the site. At a charge of −2, with two unpaired electrons and 67% of the atoms' spin on one N, it has 1 N at 1.34 Å, where In had 4 N at 2.13 to 2.19 Å (of which 3 N are now 2.92 to 3.12 Å away), and lies 1.2 Å off the site.", "By these energies the crystal can't form from N₂ at 1000 K and 1 bar (−1.03 eV for N), so, of the growths that its competing phases allow, the one that needs the least of that gas is taken, whether or not it is the best. These energies put the crystal 8 meV per atom above its competing phases of other formulas, which is within the functional's error, so it is taken as level with them, which narrows the chemical potentials' range or fixes them.", "At a charge of −1 the defect can capture a hole from the valence-band top, which frees 2.18 eV. The atoms then move, by 3.7 amu^½ Å in mass-weighted distance, and give 1.15 eV to phonons, so the emission peaks at 1.03 eV. Of that relaxation, 0.19 eV is the correction for the cell's size, mostly for the ions' polarisation beyond it. The motion and its forces are only those within the cell. By the forces that set off that motion, the phonons' mean energy is 62 meV, and so the Huang–Rhys factor is 19. That makes the band 0.63 eV wide at half its height in the cold, and 0.69 eV at 300 K. The two states' parabolas cross 0.23 eV up, which is the classical barrier to capture without light. Any error in HSE06's gap passes into these energies. Stiff modes rule the phonons' mean energy, so the Huang–Rhys factor is a lower bound. In our tests in GaN, this method's emission peaks were 0.15 to 0.9 eV too low.", "The spin isn't settled, since with no unpaired electrons the charge of −2 lies only about 0.05 eV higher than with two. That near the conduction-band bottom, and at so high a charge, (−1/−2) may not lie in the gap at all, given the error of the correction for the cell's size.", "A separate search, for the crystal's doping limits, found this defect lower, with a formation energy at the valence-band top of 4.52 eV at a charge of +3. So which charges are stable isn't settled, nor is any level or energy that this undercuts.", "These numbers aren't settled, and are only for information. The charges that came out stable are +2, 0, −1 and −2.", "The level (+2/0) lies inside r²SCAN's own valence band, and would leave the gap if it moved with that edge to HSE06's. The level (−1/−2) lies inside r²SCAN's own conduction band, and would leave the gap if it moved with that edge to HSE06's. Each charge's spin was chosen at a k-point that splits degenerate levels, and in PBEsol unless another came close there, so a higher one may be the true one. Only the nearest neighbours are listed, so longer bonds may be left out. HSE06 often makes so wide a gap too narrow, by a few tenths of an eV or, in the widest, by over 2 eV, so levels may lie further from one edge or both than is given, and one just inside the true gap may be missed. The edges' error also passes into the formation energies of charged states, and of those with a shallow or localised carrier."], "on_the_method": {"known_error": "This sort of defect wasn't checked systematically, but donors' levels deeper than 0.1 eV were 0.4 eV from measured ones on average, and anion vacancies' 0.6 eV; formation energies were 0.5 eV off for Schottky and Frenkel pairs, nearly all in halides, and a like calculation of neutral oxygen vacancies was 0.8 eV off."}}, "run_times": {"this_property": ["Our DFT code, r²SCAN single point (16 atoms, 48 k-points): 7 s on 4 vCPUs (Intel Xeon 6975P-C).", "Our DFT code, HSE06 single point with band energies (16 atoms, 54 k-points, bands at 2 k-points): 54 s on 16 vCPUs (AMD EPYC).", "Our DFT code, r²SCAN single point with band energies (16 atoms, 108 k-points, bands at 4 k-points): 18 s on 4 vCPUs (AMD EPYC).", "Our DFT code, r²SCAN DFPT Γ-point phonons, permittivity and Born charges with their ground state (16 atoms, 96 k-points, further k-points of its own for the field's response): 52 s on 16 vCPUs (AMD EPYC).", "pydefect, finite-size charge corrections, 22 runs: 2 to 3 s each on 4 vCPUs (AMD EPYC), summing to 48 s.", "Its runs, timed or not, include those on the perfect crystal, and any on an element, but not those behind its hull of competing phases."]}}